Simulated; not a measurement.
{"material": "amorphous SiO₂/largely crystalline HfO₂ with an oxide layer of 75% Ti and 25% Ge", "family": "dipole layers between amorphous silica and largely crystalline hafnia", "design": {"dopant": "Ti", "codopant": "Ge", "share": 25}, "added_cations_1e14_per_cm2": {"Ge": 1.81, "Ti": 5.44}, "method": "Learned potentials made this structure. NEP89 quenched the two films, and PET-MAD relaxed them, and then, with every mass set to 25 u, melted the middle of the stack at 5000 K, held it at 3200 K for 4.5 ps, cooled it to 1400 K in 9 ps and then to 100 K, and relaxed it. r²SCAN at 500 eV (PAW, Γ point, dipole correction) then relaxed it for up to 12 steps, towards 0.12 eV/Å. Atoms tagged 0 stayed where the potentials put them, and those tagged 2 moved as one body. The undoped stacks' and crystalline oxides' values were calculated beforehand in the DFT code, with the same PAW files. A threshold shift is the vacuum step of a blank, which is the same stack with a layer of HfO₂, less this stack's.", "check_against_measurements": "This method missed its check: for six elements, differences between mean shifts were 0.32 V off, where 0.25 was allowed and predicting no change gives 0.44. That supports a large change's direction, and not its size. The other quantities are unchecked. No measured shift was compared for Ge. Measured with Ti alone, in other stacks: about +0.25 V for 1 nm of its oxide (Maeng et al., Applied Physics Letters 96, 082905, 2010).", "limits": "There is no silicon channel, gate metal or fixed charge, and the layer was put at the interface by hand. The potentials have no explicit long-range electrostatics. PET-MAD's energies favour large dipoles more than r²SCAN's do, so it probably exaggerates differences between layers. The slab's free faces can set its gap. The melt's height is fixed by an assumed volume for each oxide, which the added thickness mostly repeats.", "note": "This is one small glass. Its step scatters from glass to glass by 0.6 to 1.2 V, depending on the layer, so only the mean of many is a prediction. A state's shares are as the DFT code divides it among the atoms, and another division would give other shares.", "zero_of_the_shifts": "The blank only adds HfO₂ to HfO₂, which should shift nothing, yet its vacuum step lies 0.26 ± 0.05 V from that of the stack with no layer, for an unknown cause. So the zero of these shifts is unsure by about that much, and those from the blank were mostly more negative than the measured ones. This layer's mean shift is negative from the blank and positive from the stack with no layer, so the calculation doesn't show which way it moves a threshold.", "threshold_shift_of_all_cells_V": {"mean": -0.078, "standard_error": 0.054, "cells": 124, "mean_from_the_stack_with_no_layer": 0.187}, "r2SCAN": {"vacuum_step_hafnia_less_silica_eV": -1.578, "slab_gap_eV": 3.18, "highest_filled_state_shares": {"O": 0.94, "Si": 0.0, "Hf": 0.05, "Ti": 0.0, "Ge": 0.0}, "lowest_empty_state_shares": {"O": 0.2, "Si": 0.0, "Hf": 0.04, "Ti": 0.76, "Ge": 0.0}, "threshold_shift_V": -0.039, "largest_force_left_eV_per_angstrom": 0.908, "dopants": {"Ge": {"effective_coordination_number": 4.14, "oxygen_bond_angstrom": 1.791, "share_of_its_oxygens_on_Si": 0.22, "share_of_its_oxygens_on_Hf": 0.78}, "Ti": {"effective_coordination_number": 4.46, "oxygen_bond_angstrom": 1.875, "share_of_its_oxygens_on_Si": 0.42, "share_of_its_oxygens_on_Hf": 0.58}}, "Si_O_Si_bridges": 41, "oxygens_on_one_Si": 14, "O_O_bonds": 0}, "structure_from_the_learned_potentials": {"cell_angstrom": [10.5, 10.5, 29.0], "elements": "O O O O Si O Si O O O O O Si O O Si Si Si O Si Si O O O Si O Si O O Si O O O Si O O O O O Si Si O O Si O O O O O Si Si O O O O O O Si Si O Si O O O Si Si O O Si O O Si O O Hf Hf O O O O O O O O O Hf Hf O Hf O Hf Hf Hf Hf O O Hf O Hf O O O O O O O O Hf Hf O Hf Hf Hf O O O Hf O O O O O O Hf O Hf O O O O O O Hf Hf O O O Hf O O O O Hf Hf O O Ti O Ge Ti O O O Ge Ti O O O O O O Ti O Ti O O O Ti", "tags": "101100001101111010111001000011101101111100010001011101000000111001010010112112121122211212111222212212111212222211222221211211111212212111122212111111111111111111111111", "positions_angstrom": [[4.482, 9.242, 11.558], [8.443, 6.073, 7.86], [5.241, 4.754, 9.812], [3.966, 1.775, 16.194], [9.724, 2.888, 8.341], [2.887, 0.908, 8.046], [4.263, 3.494, 7.013], [10.034, 6.24, 5.85], [0.827, 9.154, 10.144], [3.14, 4.146, 12.451], [4.219, 4.968, 6.347], [9.385, 6.71, 10.282], [3.461, 1.818, 9.307], [5.085, 2.033, 19.983], [8.48, 6.212, 12.68], [7.697, 0.242, 5.871], [2.201, 3.862, 11.121], [8.454, 5.959, 6.227], [6.24, 0.308, 12.123], [2.831, 7.539, 16.111], [3.988, 7.73, 11.728], [3.634, 6.554, 8.208], [2.22, 6.694, 6.044], [10.014, 4.812, 14.975], [1.938, 1.7, 6.959], [7.77, 4.581, 5.636], [6.352, 8.117, 6.13], [4.83, 7.526, 5.986], [7.732, 4.76, 10.089], [5.438, 10.314, 10.799], [8.743, 3.235, 12.381], [3.028, 2.708, 6.257], [8.915, 8.902, 9.044], [8.913, 5.51, 9.306], [8.655, 2.882, 7.154], [9.51, 2.164, 9.864], [4.387, 6.848, 13.034], [4.606, 7.003, 10.454], [2.483, 2.39, 10.465], [9.944, 2.641, 11.419], [7.491, 9.409, 8.514], [9.236, 10.458, 5.427], [0.541, 7.594, 7.945], [1.176, 8.647, 11.651], [6.641, 9.567, 5.398], [3.904, 3.24, 8.606], [10.012, 4.357, 8.976], [6.533, 9.773, 9.758], [6.643, 8.289, 7.713], [3.999, 5.787, 9.602], [6.402, 4.207, 10.795], [2.394, 7.621, 11.602], [7.672, 0.173, 7.505], [4.276, 7.791, 15.472], [0.144, 10.117, 7.712], [0.609, 8.67, 5.543], [5.844, 3.1, 6.842], [0.024, 8.908, 8.793], [0.727, 7.261, 6.344], [7.322, 1.73, 5.319], [9.043, 7.364, 11.758], [0.617, 3.81, 11.457], [2.622, 5.094, 10.136], [1.306, 0.767, 5.787], [0.179, 10.134, 6.082], [1.068, 0.693, 13.303], [0.671, 2.4, 7.76], [6.155, 4.77, 12.347], [3.73, 6.478, 6.611], [7.495, 7.1, 5.584], [4.551, 0.898, 10.023], [7.357, 3.101, 6.225], [10.158, 5.094, 20.065], [0.184, 4.263, 17.716], [7.442, 7.192, 23.253], [1.067, 3.699, 19.516], [2.092, 6.119, 15.89], [8.589, 1.943, 23.681], [7.604, 5.477, 19.823], [8.916, 3.694, 21.868], [7.633, 1.964, 19.696], [4.948, 8.719, 20.119], [3.339, 5.439, 23.679], [0.942, 3.69, 21.675], [0.902, 8.942, 23.634], [0.894, 0.268, 19.568], [8.432, 4.693, 13.85], [8.591, 8.941, 23.681], [6.638, 3.603, 19.551], [6.19, 3.695, 21.669], [6.165, 7.477, 16.018], [3.947, 2.026, 18.195], [3.796, 5.489, 18.363], [7.442, 3.693, 23.255], [3.345, 8.946, 23.678], [6.149, 8.944, 23.622], [4.781, 8.945, 22.148], [5.277, 5.812, 17.012], [10.033, 8.943, 22.159], [3.344, 1.943, 23.677], [0.278, 10.296, 17.686], [3.661, 3.693, 21.86], [7.138, 5.809, 15.222], [1.975, 3.389, 15.353], [2.142, 5.891, 19.629], [3.665, 7.193, 21.868], [5.331, 3.503, 17.943], [4.781, 1.945, 22.148], [7.444, 0.191, 23.254], [0.9, 1.944, 23.636], [10.032, 1.944, 22.16], [2.194, 3.691, 23.258], [6.641, 0.272, 19.481], [7.908, 7.165, 17.841], [8.914, 7.196, 21.863], [6.144, 5.444, 23.625], [2.194, 7.193, 23.259], [6.191, 7.191, 21.667], [0.943, 7.196, 21.674], [8.084, 8.661, 11.911], [3.664, 0.195, 21.861], [5.003, 5.57, 19.918], [4.56, 4.342, 14.868], [2.199, 0.192, 23.26], [7.587, 8.9, 19.894], [6.55, 7.245, 19.563], [0.051, 1.371, 12.235], [10.421, 2.01, 19.988], [2.328, 1.561, 19.253], [0.897, 5.447, 23.626], [2.256, 8.94, 19.545], [8.587, 5.445, 23.678], [4.778, 5.442, 22.15], [6.311, 4.206, 16.19], [6.148, 1.946, 23.622], [3.144, 7.424, 17.748], [10.498, 7.166, 18.427], [9.099, 5.516, 18.394], [10.259, 9.023, 20.035], [8.917, 0.193, 21.869], [0.943, 0.192, 21.679], [6.192, 0.192, 21.668], [9.029, 8.921, 18.193], [10.028, 5.446, 22.154], [0.301, 0.337, 14.711], [6.478, 2.636, 11.102], [3.546, 2.497, 14.615], [6.757, 8.788, 14.645], [0.366, 9.657, 15.981], [0.984, 4.627, 15.987], [7.954, 0.804, 13.721], [1.606, 9.852, 12.592], [4.748, 0.113, 18.292], [1.206, 7.435, 19.714], [6.759, 2.098, 12.938], [7.199, 3.251, 14.614], [2.757, 3.802, 18.271], [7.782, 10.416, 17.919], [5.088, 2.169, 13.559], [2.4, 1.522, 13.606], [1.918, 8.847, 15.848], [4.546, 5.042, 13.204], [5.609, 8.16, 17.9], [7.352, 9.724, 13.238], [10.463, 7.868, 12.334], [9.477, 8.669, 16.181], [7.768, 4.142, 17.643], [4.051, 8.96, 18.616]]}, "structure_after_r2SCAN": {"cell_angstrom": [10.5, 10.5, 29.0], "elements": "O O O O Si O Si O O O O O Si O O Si Si Si O Si Si O O O Si O Si O O Si O O O Si O O O O O Si Si O O Si O O O O O Si Si O O O O O O Si Si O Si O O O Si Si O O Si O O Si O O Hf Hf O O O O O O O O O Hf Hf O Hf O Hf Hf Hf Hf O O Hf O Hf O O O O O O O O Hf Hf O Hf Hf Hf O O O Hf O O O O O O Hf O Hf O O O O O O Hf Hf O O O Hf O O O O Hf Hf O O Ti O Ge Ti O O O Ge Ti O O O O O O Ti O Ti O O O Ti", "tags": "101100001101111010111001000011101101111100010001011101000000111001010010112112121122211212111222212212111212222211222221211211111212212111122212111111111111111111111111", "positions_angstrom": [[4.701, 9.234, 11.74], [8.443, 6.073, 7.86], [5.012, 4.852, 10.105], [3.984, 1.868, 15.855], [9.724, 2.888, 8.341], [2.887, 0.908, 8.046], [4.263, 3.494, 7.013], [10.034, 6.24, 5.85], [0.873, 9.003, 10.163], [2.961, 4.217, 12.387], [4.219, 4.968, 6.347], [9.254, 6.722, 10.249], [3.42, 1.827, 9.322], [4.956, 2.268, 19.733], [8.171, 6.417, 12.548], [7.697, 0.242, 5.871], [2.054, 3.929, 11.042], [8.454, 5.959, 6.227], [6.319, 0.462, 12.054], [2.623, 7.658, 15.965], [4.072, 7.766, 11.841], [3.634, 6.554, 8.208], [2.22, 6.694, 6.044], [9.899, 5.038, 14.719], [1.938, 1.7, 6.959], [7.77, 4.581, 5.636], [6.352, 8.117, 6.13], [4.83, 7.526, 5.986], [7.605, 4.747, 9.883], [5.456, 10.343, 10.822], [8.603, 3.323, 12.267], [3.028, 2.708, 6.257], [8.917, 8.935, 9.075], [8.89, 5.5, 9.279], [8.655, 2.882, 7.154], [9.42, 2.168, 9.823], [4.644, 6.66, 12.892], [4.376, 7.207, 10.388], [2.386, 2.463, 10.396], [9.823, 2.699, 11.357], [7.491, 9.409, 8.514], [9.236, 10.458, 5.427], [0.541, 7.594, 7.945], [1.129, 8.564, 11.733], [6.641, 9.567, 5.398], [3.904, 3.24, 8.606], [10.012, 4.357, 8.976], [6.508, 9.806, 9.738], [6.643, 8.289, 7.713], [3.826, 5.9, 9.666], [6.363, 4.183, 10.695], [2.491, 7.793, 12.022], [7.672, 0.173, 7.505], [3.98, 7.905, 15.135], [0.144, 10.117, 7.712], [0.609, 8.67, 5.543], [5.844, 3.1, 6.842], [0.024, 8.908, 8.793], [0.727, 7.261, 6.344], [7.322, 1.73, 5.319], [9.001, 7.449, 11.705], [0.485, 3.856, 11.414], [2.412, 5.196, 10.079], [1.306, 0.767, 5.787], [0.179, 10.134, 6.082], [0.902, 0.78, 13.218], [0.671, 2.4, 7.76], [6.33, 4.588, 12.309], [3.73, 6.478, 6.611], [7.495, 7.1, 5.584], [4.413, 0.849, 10.12], [7.357, 3.101, 6.225], [9.895, 5.463, 19.824], [-0.03, 4.519, 17.457], [7.28, 7.443, 22.992], [0.845, 4.088, 19.278], [2.045, 6.122, 15.966], [8.428, 2.193, 23.42], [7.365, 5.767, 19.558], [8.754, 3.944, 21.607], [7.566, 2.334, 19.571], [4.71, 8.972, 19.832], [3.178, 5.69, 23.418], [0.78, 3.94, 21.415], [0.741, 9.192, 23.373], [0.908, 0.263, 19.278], [8.211, 4.848, 13.679], [8.429, 9.191, 23.421], [6.444, 3.875, 19.324], [6.029, 3.945, 21.408], [5.855, 7.654, 15.743], [3.952, 2.061, 17.859], [3.554, 5.581, 18.078], [7.28, 3.943, 22.994], [3.184, 9.197, 23.417], [5.988, 9.194, 23.362], [4.62, 9.195, 21.887], [5.058, 6.027, 16.811], [9.872, 9.194, 21.898], [3.183, 2.194, 23.416], [0.117, 10.324, 17.463], [3.499, 3.943, 21.6], [6.916, 5.962, 15.004], [1.798, 3.443, 15.181], [1.903, 6.033, 19.306], [3.504, 7.444, 21.607], [5.106, 3.758, 17.705], [4.619, 2.195, 21.887], [7.283, 0.442, 22.994], [0.739, 2.195, 23.375], [9.871, 2.194, 21.899], [2.033, 3.942, 22.997], [6.662, 0.572, 19.26], [7.65, 7.376, 17.531], [8.752, 7.446, 21.602], [5.983, 5.694, 23.364], [2.033, 7.443, 22.998], [6.03, 7.442, 21.406], [0.782, 7.446, 21.414], [8.354, 8.905, 11.924], [3.503, 0.446, 21.6], [4.747, 5.811, 19.636], [4.365, 4.454, 14.753], [2.038, 0.443, 22.999], [7.401, 9.084, 19.565], [6.255, 7.501, 19.227], [-0.122, 1.428, 12.164], [10.729, 2.182, 19.646], [2.665, 0.557, 18.419], [0.736, 5.698, 23.366], [2.054, 8.965, 19.448], [8.426, 5.696, 23.417], [4.617, 5.693, 21.889], [6.132, 4.396, 16.004], [5.987, 2.196, 23.361], [3.035, 7.713, 17.562], [10.277, 7.372, 18.119], [8.841, 5.782, 18.119], [10.083, 9.179, 19.789], [8.756, 0.443, 21.608], [0.782, 0.442, 21.418], [6.031, 0.442, 21.408], [8.827, 9.092, 17.913], [9.867, 5.696, 21.893], [0.248, 0.659, 14.702], [6.402, 2.601, 10.86], [3.344, 2.621, 14.362], [6.538, 8.982, 14.434], [0.151, 9.801, 15.756], [0.797, 4.745, 15.764], [7.835, 1.009, 13.761], [1.155, 9.824, 12.674], [5.12, 0.379, 17.944], [0.954, 7.588, 19.474], [6.679, 2.262, 12.786], [7.06, 3.378, 14.524], [2.612, 3.708, 18.367], [7.906, 10.816, 17.786], [4.915, 2.54, 13.213], [2.311, 1.524, 13.336], [1.595, 8.83, 15.571], [4.58, 4.845, 13.029], [5.367, 8.474, 17.564], [7.43, 9.898, 13.219], [10.5, 7.571, 12.237], [9.186, 8.912, 15.838], [7.576, 4.34, 17.451], [3.854, 9.408, 18.358]]}, "run_times": ["melt and quench of 2 cells with the learned potential PET-MAD, 64 runs (168 atoms): 2,078 to 5,121 s each on 4 vCPUs (AMD EPYC, Intel Xeon).", "r²SCAN relaxation, 128 runs (168 atoms): 101 to 669 s each on 16 vCPUs (AMD EPYC, Intel Xeon).", "HSE06 single point, 4 runs (168 atoms): 376 to 597 s each on 16 vCPUs (AMD EPYC)."]}